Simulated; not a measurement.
{"formula": "BiVO4", "space_group": "I4_1/a", "property": "point defect", "of": {"defect": "Cr on V's site"}, "method": {"name": "r²SCAN supercell at one k-point, searched from several starting structures in PBEsol, relaxed in VASP, given its energies by single points in our DFT code, corrected for its size, and set against HSE06's band edges", "program": "VASP 6.6.1 for the supercells' structures, with our DFT code for their energies, our DFT code for the band edges and the permittivity, and pydefect 0.10.1 for the correction", "known_error": "Twenty-nine levels of Ti to Cu, nearly all in tetrahedral semiconductors, were 0.2 eV from measured ones on average, but both in gaps of over 3.5 eV were 0.8 too high; formation energies were 0.5 eV off for Schottky and Frenkel pairs, nearly all in halides, and a like calculation of neutral oxygen vacancies was 0.8 eV off. All those tests but the oxygen vacancies' had VASP's energies for the supercells, and not our DFT code's. The cells weren't relaxed again in our DFT code, which would usually change the energies only slightly. A capture's relaxation and emission peak are more sensitive to that."}, "notes": ["Charges from +1 to −1 were calculated, in a supercell of 60 atoms whose images lie 10.0 Å apart. There, at one mean-value k-point, away from Γ, VASP relaxed eleven defect structures with PBEsol, and then, with r²SCAN, the best at each charge that the defect held. A relaxation stops, often at its first step in the second functional, once it is predicted to gain under 4 meV more in the first or 8 meV in the second, and that gain is counted. One that runs out of steps may have up to 50 meV left. The size correction (after Kumagai and Oba) uses a static permittivity of 67 to 90 by axis.", "Where Cr has a partly filled d or f shell, its levels are less sure, since r²SCAN misplaces such a shell.", "Only the nearest neighbours are listed, so longer bonds may be left out. In such a compound of Bi and V, HSE06's gap may be too wide as well as too narrow, and the levels' depths err with it. The edges' error also passes into the formation energies of charged states, and of those with a shallow or localised carrier.", "The remaining notes are on the crystal's structure and ground state.", "With spin–orbit coupling a gap in r²SCAN is usually too narrow, so it needn't be nearer the real one than the gap without."], "structure": {"origin_choice": 2, "cell": {"a": 5.121, "c": 11.621}, "sites": [["Bi", "4a", 0, 0.25, 0.125], ["V", "4b", 0, 0.25, 0.625], ["O", "16f", 0.1391, 0.0011, 0.7037]], "relaxed_in": "r²SCAN", "starting_structure": "a measured one from the Crystallography Open Database"}, "values": {"host_band_gap_eV": 3.29, "stable_charges": [1, -1], "further_charges_may_be_stable": true, "transition_levels": [{"charges": "+1/-1", "above_valence_band_eV": 1.96, "below_conduction_band_eV": 1.33}], "formation_energy_with_fermi_level_at_valence_band_top_eV": {"+1": -1.5, "0": 0.46, "-1": 2.41}, "formation_energy_with_fermi_level_in_mid_gap_eV": 0.14, "growth_for_these_energies": {"favours_the_defect": "most", "chemical_potentials_from_elements_at_0_K_eV": {"Cr": -4.44, "V": -6.55}, "in_equilibrium_with": ["O₂ gas at 1000 K and 1 bar", "solid Cr₂O₃ from the Materials Project", "solid Bi₆Cr₂O₁₅ from the Materials Project"]}, "unpaired_electrons": {"+1": 0, "-1": 2}, "capture_of_a_carrier": {"charge_before": -1, "captures": "hole", "zero_phonon_line_eV": 1.95, "relaxation_energy_eV": 0.84, "mean_phonon_energy_meV": 72, "huang_rhys_factor": null, "classical_barrier_to_nonradiative_capture_eV": null, "emission_peak_if_radiative_eV": 1.1, "emission_width_at_300_K_eV": 0.62}}, "ground_state": {"method": "r²SCAN", "program": "our DFT code", "energy_above_hull_meV_per_atom": 0, "magnetic_order": "none"}, "notes_on_the_results": {"notes": ["Aligned by the mean electrostatic potential, HSE06's valence-band top lies 0.46 eV below r²SCAN's, and its conduction-band bottom 0.42 eV above r²SCAN's, whose gap is 2.41 eV with the supercell's settings. These values leave out spin–orbit coupling, which narrows the ground state's gap by 0.14 eV. Unless it is said below, a deep level stays put while those edges move, so its depth changes by that edge's shift.", "The formation energies and levels are from single points in our DFT code with r²SCAN, at the same k-point, on the structures that VASP relaxed: the perfect cell's and the defect's at charges of +1, 0 and −1. The elements' energies are our DFT code's too, as the chemical potentials are. The structures, the spins, the orbitals that decide which states count and the relaxation that follows a capture are VASP's. So are r²SCAN's own gap and band edges above.", "The level (+1/−1) takes more than one electron at once, but there the charge 0 lies 0.01 eV higher, so near that a negative U isn't shown.", "At a charge of +1, it has 4 O at 1.65 Å, where V had 4 O at 1.72 Å. At a charge of −1, with two unpaired electrons and 91% of the atoms' spin on one Cr, it has 4 O at 1.78 Å, where V had 4 O at 1.72 Å.", "At a charge of −1 the defect can capture a hole from the valence-band top, which frees 1.95 eV. The atoms then move, and give 0.84 eV to phonons, so the emission peaks at 1.10 eV. Of that relaxation, 0.26 eV is the correction for the cell's size, mostly for the ions' polarisation beyond it. The motion and its forces are only those within the cell. By the forces that set off that motion, the phonons' mean energy is 72 meV. That makes the band 0.58 eV wide at half its height in the cold, and 0.62 eV at 300 K. The classical barrier to capture and the Huang–Rhys factor are too sensitive to the small forces that were left on the initial structure to be given. Any error in HSE06's gap passes into these energies. This capture is at the level (0/−1), 1.95 eV above the valence-band top and 1.34 eV below the conduction-band bottom. That isn't among the levels above, since the state at a charge of 0 misses being stable by 0.01 eV where it comes nearest. In that state, with one unpaired electron and 84% of the atoms' spin on one Cr, it has 4 O at 1.71 Å, where V had 4 O at 1.72 Å. Stiff modes rule the phonons' mean energy, so a Huang–Rhys factor made from it would be a lower bound. This isn't the light of a transition within Cr's own d or f shells, which wasn't calculated. In our tests in GaN, this method's emission peaks were 0.15 to 0.9 eV too low.", "O₂ is taken as no richer than at 1000 K and 1 bar, and all else is at 0 K. With the Fermi level less than 1.50 eV above the valence-band top, or less than 0.88 eV below the conduction-band bottom, its energy is below zero, so it would form until it had pushed the Fermi level back.", "The remaining notes are on the crystal's structure and ground state.", "The crystal's relaxation began in space group C2/c with 12 atoms in the primitive cell, and ended within 0.03 Å of the higher symmetry of space group I4_1/a.", "Without spin–orbit coupling, a wide gap in r²SCAN of an oxide of Bi is typically within about 10% of the measured edge of absorption."]}, "run_times": {"this_property": ["Our DFT code, r²SCAN single point, 5 runs: from 6 s (12 atoms, 75 k-points) to 1.9 min (60 atoms, 1 k-point, spin-polarised) on 4 vCPUs, summing to 4.5 min.", "Our DFT code, HSE06 single point with band energies (12 atoms, 75 k-points, bands at 5 k-points): 73 s on 16 vCPUs (AMD EPYC).", "Our DFT code, r²SCAN single point with band energies (12 atoms, 128 k-points, bands at 4 k-points): 7 s on 4 vCPUs (AMD EPYC).", "Our DFT code, r²SCAN DFPT Γ-point phonons, permittivity and Born charges with their ground state (12 atoms, 128 k-points, further k-points of its own for the field's response): 29 s on 16 vCPUs (AMD EPYC).", "Our DFT code, r²SCAN DFPT Γ-point phonons with their ground state (12 atoms, 432 k-points): 52 s on 16 vCPUs (Intel Xeon).", "pydefect, finite-size charge corrections, 13 runs: 2 to 4 s each on 4 vCPUs, summing to 29 s.", "Its runs, timed or not, include those on the perfect crystal, and any on an element, but not those behind its hull of competing phases."]}}